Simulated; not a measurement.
{"formula": "Ba4AmIr3O12", "space_group": "C2/m", "property": "band gap", "method": {"name": "HSE06, without phonons or spin–orbit coupling", "program": "our DFT code", "known_error": "We have no test on such magnets, and in our tests on four magnetic dioxides of actinides HSE06 missed the measured gap by 0.3 eV on average."}, "notes": ["Whether the gap is direct is judged in the zone of the magnetic cell, which is twice as large as the crystal's primitive cell and folds its bands.", "With americium this gap may depend on the code: in our one test, of its diiodide, VASP's was 0.4 eV narrower than our DFT code's.", "HSE06 with spin–orbit coupling isn't set up here for magnets.", "Spin–orbit coupling, which is left out, splits a partly filled f shell, and may change this gap markedly.", "The remaining notes are on the crystal's structure and ground state.", "Nearly all the compounds of Am from which the hull is built are copies of like elements' compounds, so a missing competing phase is likelier than usual.", "A partly filled 5f shell has several states in r²SCAN, and a calculation can end in one that is up to 0.1 eV per atom above the lowest, with another gap and another ranking of the magnetic orders. In our tests against measurement, r²SCAN bound trivalent americium too weakly, by about 0.8 eV for each Am atom, and tetravalent by 0.4. So it can make americium divalent where it really isn't.", "The ground state's moments on americium are the spins alone, without the orbital moments that spin–orbit coupling brings. In trivalent americium, the usual kind, the orbital moment cancels the spin, so americium may really have no moment.", "r²SCAN puts the filled 5f levels of americium too high and the empty ones too low, so the real gap may be much wider than r²SCAN's, as it was by 1.5 to 2 eV in our tests of three dioxides.", "The magnetic orders were compared without spin–orbit coupling, which is strong on Ir, and can change which is lowest.", "r²SCAN can choose the wrong magnetic order, or give one to a crystal that really has none."], "caution": "Some of these results are doubtful; see the notes after them.", "values": {"band_gap_eV": 0.12, "gap_type": "indirect", "least_direct_gap_eV": 0.35, "band_gap_with_spin_orbit_eV": null}, "structure": {"cell": {"a": 10.289, "b": 5.865, "c": 10.46, "beta": 111.28}, "sites": [["Ba", "4i", 0.1312, 0, 0.3939], ["Ba", "4i", 0.277, 0, 0.8502], ["Am", "2a", 0, 0, 0], ["Ir", "2d", 0, 0.5, 0.5], ["Ir", "4i", 0.4242, 0, 0.2414], ["O", "4i", 0.232, 0, 0.1029], ["O", "4i", 0.3763, 0, 0.6133], ["O", "8j", 0.0181, 0.2607, 0.8582], ["O", "8j", 0.1219, 0.2675, 0.6347]], "relaxed_in": "r²SCAN", "starting_structure": "a guess, made by putting other elements into another crystal's structure, with its cell estimated from like compounds, by learned potentials and a fit to DFT's volumes"}, "ground_state": {"method": "r²SCAN", "program": "our DFT code", "energy_above_hull_meV_per_atom": 0, "band_gap_eV": 0.06, "band_gap_with_spin_orbit_eV": 0.0, "magnetic_order": "antiferromagnetic", "kind_of_order_is_decided_in_this_method": false}, "notes_on_the_results": {"notes": ["HSE06 can hold up moments and open a false gap in a compound of a 4d or 5d metal that is really a metal, as many ruthenates and molybdates are."]}, "run_times": {"this_property": ["Our DFT code, HSE06 single point with band energies, 3 runs (40 atoms, 12 k-points, bands at 8 k-points, spin-polarised): 19 to 35 min each on 32 vCPUs (Intel Xeon), summing to 81 min.", "Our DFT code, PBEsol+U single point, 6 runs (40 atoms, 9 k-points, spin-polarised): 74 s to 14 min each on 4 vCPUs (Intel Xeon), summing to 22 min.", "Our DFT code, PBEsol+U search for the lowest filling of the orbitals (40 atoms, 9 k-points, spin-polarised, light settings): 16 min on 4 vCPUs (Intel Xeon).", "Together these used 46 vCPU-hours."]}}